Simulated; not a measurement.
{"formula": "YScO2Se", "space_group": "P2_1/m", "property": "point defect", "of": {"defect": "O on Se's site"}, "method": {"name": "r²SCAN supercell at one k-point, searched from several starting structures in PBEsol, corrected for its size, and set against HSE06's band edges", "program": "VASP 6.6.1, with our DFT code for the band edges and the permittivity, and pydefect 0.10.1 for the correction", "known_error": "This sort of defect wasn't checked systematically, but donors' levels deeper than 0.1 eV were 0.4 eV from measured ones on average, and anion vacancies' 0.6 eV, and localised holes were up to 0.8 eV too deep; formation energies were 0.5 eV off for Schottky and Frenkel pairs, nearly all in halides, and a like calculation of neutral oxygen vacancies was 0.8 eV off."}, "notes": ["Charges from +2 to −2 were calculated, in a supercell of 60 atoms whose images lie 10.1 Å apart. There, at one mean-value k-point, away from Γ, VASP relaxed 17 defect structures with PBEsol, and then, with r²SCAN, the best at each charge that the defect held. A relaxation stops, often at its first step in the second functional, once it is predicted to gain under 4 meV more in the first or 8 meV in the second, and that gain is counted. One that runs out of steps may have up to 50 meV left. The size correction (after Kumagai and Oba) uses a static permittivity of 11 to 21 by axis.", "O₂ is taken as no richer than at 1000 K and 1 bar, and all else is at 0 K.", "An electron that might trap itself beside it wasn't sought. Only the nearest neighbours are listed, so longer bonds may be left out. HSE06 often makes so wide a gap too narrow, by a few tenths of an eV or, in the widest, by over 2 eV, so levels may lie further from one edge or both than is given, and one just inside the true gap may be missed. The edges' error also passes into the formation energies of charged states, and of those with a shallow or localised carrier.", "The remaining notes are on the crystal's structure and ground state.", "The gap in r²SCAN is typically 20 to 30% too narrow, by our tests."], "caution": "Some of these results are doubtful; see the notes after them.", "values": {"host_band_gap_eV": 3.25, "stable_charges": [1, 0, -1], "transition_levels": [{"charges": "+1/0", "above_valence_band_eV": 0.2, "below_conduction_band_eV": 3.05, "kind": "hole localised at the defect"}, {"charges": "0/-1", "above_valence_band_eV": 2.83, "below_conduction_band_eV": 0.41}], "formation_energy_with_fermi_level_at_valence_band_top_eV": {"+1": 1.95, "0": 2.15, "-1": 4.98}, "formation_energy_with_fermi_level_in_mid_gap_eV": 2.15, "growth_for_these_energies": {"favours_the_defect": "most", "chemical_potentials_from_elements_at_0_K_eV": {"O": -3.06, "Se": 0.0}, "in_equilibrium_with": ["solid Y₂Se₃ from the Materials Project", "solid Y₂O₂Se from the Materials Project"]}, "unpaired_electrons": {"+1": 1, "0": 0, "-1": 1}, "capture_of_a_carrier": {"charge_before": -1, "captures": "hole", "zero_phonon_line_eV": 2.83, "relaxation_energy_eV": 0.65, "mean_phonon_energy_meV": 45, "huang_rhys_factor": 14.4, "classical_barrier_to_nonradiative_capture_eV": 1.85, "emission_peak_if_radiative_eV": 2.19, "emission_width_at_300_K_eV": 0.48}}, "structure": {"cell": {"a": 6.378, "b": 3.935, "c": 7.322, "beta": 110.66}, "sites": [["Y", "2e", 0.1879, 0.25, 0.4343], ["Sc", "2e", 0.1562, 0.25, 0.9269], ["O", "2e", 0.9691, 0.25, 0.1038], ["O", "2e", 0.9861, 0.25, 0.6333], ["Se", "2e", 0.5328, 0.25, 0.2551]], "relaxed_in": "r²SCAN", "starting_structure": "a calculated one from the Alexandria database"}, "ground_state": {"method": "r²SCAN", "program": "our DFT code", "energy_above_hull_meV_per_atom": 5, "magnetic_order": "none"}, "notes_on_the_results": {"notes": ["Aligned by the mean electrostatic potential, HSE06's valence-band top lies 0.29 eV below r²SCAN's, and its conduction-band bottom 0.25 eV above r²SCAN's, whose gap is 2.70 eV with the supercell's settings. Unless it is said below, a deep level stays put while those edges move, so its depth changes by that edge's shift.", "At the level (+1/0) the hole is localised on a pair of Se that were 3.87 Å apart. Its energy is taken from the orbital that it empties, in the distorted cell with that orbital filled, since r²SCAN would spread it out, and moves with the valence-band top from r²SCAN to HSE06.", "At a charge of 0, it has 3 Y at 2.19 to 2.32 Å and 1 O at 2.73 Å, where Se had 1 Sc at 2.73 Å, 3 Y at 2.93 to 3.06 Å and 1 O at 3.22 Å (of which 1 Sc is now 3.73 Å away), and lies 1.2 Å off the site. At a charge of −1, with one unpaired electron and 45% of the atoms' spin on one Sc, it has 3 Y at 2.17 to 2.26 Å and 1 O at 2.69 Å, where Se had 1 Sc at 2.73 Å, 3 Y at 2.93 to 3.06 Å and 1 O at 3.22 Å (of which 1 Sc is now 3.82 Å away), and lies 1.4 Å off the site. At a charge of +1 the defect has the localised hole. It is shared by two Se, which close from 3.87 to 3.28 Å and hold 36% and 35% of its orbital.", "These energies put the crystal 5 meV per atom above its competing phases of other formulas, which is within the functional's error, so it is taken as level with them, which narrows the chemical potentials' range or fixes them.", "At a charge of −1 the defect can capture a hole from the valence-band top, which frees 2.83 eV. The atoms then move, by 2.8 amu^½ Å in mass-weighted distance, and give 0.65 eV to phonons, so the emission peaks at 2.19 eV. Of that relaxation, 0.23 eV is the correction for the cell's size, mostly for the ions' polarisation beyond it. The motion and its forces are only those within the cell. By the forces that set off that motion, the phonons' mean energy is 45 meV, and so the Huang–Rhys factor is 14. That makes the band 0.40 eV wide at half its height in the cold, and 0.48 eV at 300 K. The two states' parabolas cross 1.8 eV up, which is the classical barrier to capture without light. Any error in HSE06's gap passes into these energies. Stiff modes rule the phonons' mean energy, so the Huang–Rhys factor is a lower bound. In our tests in GaN, this method's emission peaks were 0.15 to 0.9 eV too low.", "These numbers aren't settled, and are only for information. With the Fermi level at the valence-band top, the formation energy came out at 8.89 eV at a charge of −2."]}, "run_times": {"this_property": ["Our DFT code, r²SCAN single point (10 atoms, 54 k-points): 9 s on 4 vCPUs (AMD EPYC).", "Our DFT code, HSE06 single point with band energies (10 atoms, 54 k-points, bands at 3 k-points): 46 s on 16 vCPUs (AMD EPYC).", "Our DFT code, r²SCAN single point with band energies (10 atoms, 120 k-points, bands at 4 k-points): 12 s on 4 vCPUs (AMD EPYC).", "Our DFT code, r²SCAN DFPT Γ-point phonons, permittivity and Born charges with their ground state (10 atoms, 54 k-points, further k-points of its own for the field's response): 26 s on 16 vCPUs (AMD EPYC).", "pydefect, finite-size charge corrections, 20 runs: 2 to 4 s each on 4 vCPUs, summing to 46 s.", "Its runs, timed or not, include those on the perfect crystal, and any on an element, but not those behind its hull of competing phases."]}}